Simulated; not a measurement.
{"formula": "Ti2FeIr2CuIn2", "space_group": "P-4m2", "property": "orbital make-up of the electronic states", "method": {"name": "r²SCAN, with Löwdin's projections of the states", "program": "our DFT code", "known_error": "In our tests on 61 crystals, our DFT code and VASP agreed within 0.05 eV on a centre and 1 point on a share nine times in ten, but another choice of orbitals often changes a share by 10 to 60% of itself, and typically moves a centre by 0.1 eV, or by 0.3 for an early metal's d and 0.7 for a metal's p."}, "notes": ["Our DFT code projects the states on free atoms' orbitals, made orthogonal by Löwdin's method, and our own script averages over energy, so counts and shares are approximate.", "A shell's centre is the mean energy of the middle 80% of its filled states, over all its element's atoms, and its marks are the means around their 10% and 90% points. Its count includes its share of the bonds, so a formally empty shell has one too.", "Energies are from the Fermi level, and states are counted down to −12 eV, or −17 for Ti 3d, In 5s and In 5p. A shell may have gaps between its marks, so its centre is a mean and needn't be a level. Weight in a distant band can pull a mark far out, and the centre too.", "Densities of states are of both spins, and are converged to about 5%, except beside narrow peaks and in dips. Those at the Fermi level are averaged over about 0.1 eV, so beside a steep edge they take in its tail.", "The rest of the states lies in shells that aren't named, such as most elements' outer s, or in no orbital, as between the atoms. Most metals' empty p shells aren't projected on, so their neighbours' counts and shares take in part of that weight.", "These states are calculated without spin–orbit coupling, which would split In 5p and Ir 5d.", "The remaining notes are on the crystal's structure and ground state.", "r²SCAN puts the magnetic metals Cr, Fe and Co too low in energy beside many of their compounds, so one that has been made can seem unstable, most of all where that element is among its competing phases.", "r²SCAN can give a metal moments that are too large, or that the real one lacks, and can choose the wrong order."], "structure": {"cell": {"a": 4.418, "c": 6.306}, "sites": [["Ti", "2g", 0, 0.5, 0.2423], ["Fe", "1a", 0, 0, 0], ["Ir", "1b", 0.5, 0.5, 0], ["Ir", "1d", 0, 0, 0.5], ["Cu", "1c", 0.5, 0.5, 0.5], ["In", "2g", 0, 0.5, 0.7475]], "relaxed_in": "r²SCAN", "starting_structure": "a calculated one from the Open Quantum Materials Database"}, "values": {"filled_shells": {"Ti 3d": {"electrons_per_atom": 2.8, "centre_eV": -2.19, "lower_mark_eV": -4.9, "upper_mark_eV": -0.5}, "Fe 3d": {"electrons_per_atom": 6.8, "centre_eV": -2.3, "lower_mark_eV": -4.0, "upper_mark_eV": -0.6}, "Ir 5d": {"electrons_per_atom": 8.1, "centre_eV": -3.01, "lower_mark_eV": -4.7, "upper_mark_eV": -1.5}, "Cu 3d": {"electrons_per_atom": 9.7, "centre_eV": -3.34, "lower_mark_eV": -4.2, "upper_mark_eV": -2.3}, "In 5s": {"electrons_per_atom": 1.2, "centre_eV": -7.02, "lower_mark_eV": -8.9, "upper_mark_eV": -2.6}, "In 5p": {"electrons_per_atom": 2.6, "centre_eV": -3.66, "lower_mark_eV": -6.3, "upper_mark_eV": -0.8}}, "states_at_the_fermi_level_per_eV_per_atom": 0.54, "mean_states_per_eV_per_atom_in_ranges_from_the_fermi_level": {"−1.5 to 0 eV": 0.68, "−0.3 to 0 eV": 0.48, "0 to 0.3 eV": 0.53, "0 to 1.5 eV": 0.55}, "shares_at_the_fermi_level_percent": {"Ti 3d": 31, "Fe 3d": 24, "Ir 5d": 20, "In 5p": 14, "Cu 3d": 4, "In 5s": 2, "the rest": 7}, "states_at_the_fermi_level_per_eV_per_atom_of_its_element": {"Ti 3d": 0.66, "Fe 3d": 1.02, "Ir 5d": 0.43, "Cu 3d": 0.15, "In 5s": 0.033, "In 5p": 0.29}}, "ground_state": {"method": "r²SCAN", "program": "our DFT code", "energy_above_hull_meV_per_atom": 94, "magnetic_order": "antiferromagnetic"}, "notes_on_the_results": {"notes": ["Within 1.5 eV of the Fermi level the density of states, per eV and atom and averaged over about 0.1 eV, is highest (1.46) at the upper end of that range. Within 1.5 eV of the Fermi level it is lowest (0.18) at +0.85 eV."]}, "run_times": {"this_property": ["Our DFT code, r²SCAN single point with density of states (16 atoms, 6×6×6 k-mesh, 11×11×11 k-mesh for the density of states, spin-polarised): 2.5 min on 16 vCPUs (Intel Xeon)."]}}